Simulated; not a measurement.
{"material": "amorphous SiO₂/largely crystalline HfO₂ with an oxide layer of Tb, at 10.9×10¹⁴ cations/cm²", "family": "thinner and thicker dipole layers between amorphous silica and largely crystalline hafnia", "design": {"dopant": "Tb", "codopant": null, "share": 50, "cations": 12}, "added_cations_1e14_per_cm2": {"Tb": 10.88}, "method": "Learned potentials made this structure. NEP89 quenched the two films, and PET-MAD relaxed them, and then, with every mass set to 25 u, melted the middle of the stack at 5000 K, held it at 3200 K for 4.5 ps, cooled it to 1400 K in 9 ps and then to 100 K, and relaxed it. r²SCAN in our DFT code at 500 eV (PAW, Γ point, dipole correction) then relaxed it for up to 12 steps, towards 0.12 eV/Å. Atoms tagged 0 stayed where the potentials put them, and those tagged 2 moved as one body. The undoped stacks' and crystalline oxides' values were calculated beforehand in our DFT code, with the same PAW files. A threshold shift is the vacuum step of a blank, which is the same stack with a layer of HfO₂, less this stack's. The learned potential is poor for open 4f shells, so it melted Y in place of Tb, and only the DFT relaxation tells the two apart. There Tb is trivalent, with its 4f electrons held in the core, so their levels are left out of the gap. The blank's layer has as many cations as this one. What HSE06 adds to the blank is taken from a blank with eight. No cell was tested for whether bonds still join the silica to the hafnia.", "check_against_measurements": "At this dose the method failed its check. With La, Al and Y, mean shifts from the blank were 0.37 V off, where predicting no shift gives 0.29, though the three came out in the measured order. From the stack with no layer, which wasn't the check's zero, they were 0.20 V off. The measured values were interpolated or scaled from other doses, and the other elements and quantities are unchecked at this one. No measured shift was compared for Tb.", "limits": "There is no silicon channel, gate metal or fixed charge, and the layer was put at the interface by hand. The potentials have no explicit long-range electrostatics. PET-MAD's energies favour large dipoles more than r²SCAN's do, so it probably exaggerates differences between layers. The slab's free faces can set its gap. The melt's height is fixed by an assumed volume for each oxide, which the added thickness mostly repeats.", "note": "This is one small glass. Its step scatters from glass to glass by 0.6 to 1.2 V, depending on the layer, so only the mean of many is a prediction. A state's shares are as our DFT code divides it among the atoms, and another division would give other shares.", "caution": "Some of these results are doubtful; see the notes after them.", "zero_of_the_shifts": "The blank only adds HfO₂ to HfO₂, which should shift nothing, yet its vacuum step lies 0.41 ± 0.05 V from that of the stack with no layer, for an unknown cause. So the zero of these shifts is unsure by about that much, and those from the blank were mostly more negative than the measured ones.", "threshold_shift_of_all_cells_V": {"mean": -0.633, "standard_error": 0.089, "cells": 128, "mean_from_the_stack_with_no_layer": -0.223}, "r2SCAN": {"vacuum_step_hafnia_less_silica_eV": -1.377, "slab_gap_eV": 3.911, "highest_filled_state_shares": {"O": 0.95, "Si": 0.0, "Hf": 0.01, "Tb": 0.03}, "lowest_empty_state_shares": {"O": 0.4, "Si": 0.0, "Hf": 0.55, "Tb": 0.05}, "threshold_shift_V": -0.694, "largest_force_left_eV_per_angstrom": 0.06, "dopants": {"Tb": {"effective_coordination_number": 5.24, "oxygen_bond_angstrom": 2.277, "share_of_its_oxygens_on_Si": 0.28, "share_of_its_oxygens_on_Hf": 0.64}}, "Si_O_Si_bridges": 43, "oxygens_on_one_Si": 10, "O_O_bonds": 0}, "structure_from_the_learned_potentials": {"cell_angstrom": [10.5, 10.5, 31.0], "elements": "O O O Si O O Si Si O O O O O O Si O O Si Si O O O Si O O Si Si Si Si O O O Si Si O O O O O O O O O Si O Si O O O O O O Si Si Si O Si O Si O Si O O Si O Si Si O O O O O O O Hf Hf O O O Hf O O O Hf O Hf Hf O O O O Hf O Hf O O Hf O Hf O Hf O O Hf O Hf O O O O O O Hf O O O O Hf Hf Hf O O O O O Hf O Hf O O O Hf Hf Hf O O Hf O Hf O O O O O Tb Tb Tb O Tb O Tb O O O Tb Tb O O O O O O Tb O Tb O O Tb Tb O O O O Tb", "tags": "010101000100110001111001111100000010100001110011001100111000000011110011212111122111122221111111211112222122122221112211222111121211211221221121111111111111111111111111111111", "positions_angstrom": [[1.491, 1.993, 8.974], [2.392, 3.402, 10.91], [9.067, 2.102, 5.468], [6.521, 7.442, 11.266], [9.126, 8.83, 7.626], [3.566, 1.817, 12.597], [10.117, 4.784, 8.35], [3.852, 3.66, 6.637], [1.049, 8.034, 7.693], [5.36, 8.183, 10.353], [8.272, 7.332, 5.626], [5.706, 0.946, 8.195], [7.273, 2.106, 9.98], [0.331, 10.108, 9.249], [5.2, 6.271, 7.252], [8.322, 10.027, 5.431], [3.523, 3.583, 8.198], [0.575, 1.046, 9.913], [2.063, 2.268, 12.114], [1.13, 2.406, 13.405], [9.39, 6.374, 12.122], [2.605, 4.09, 5.725], [10.39, 8.672, 8.629], [3.558, 9.892, 11.691], [7.641, 6.763, 10.281], [8.454, 2.153, 11.122], [7.15, 10.229, 11.492], [9.232, 6.482, 10.528], [1.323, 4.971, 6.1], [8.034, 4.657, 5.822], [4.728, 7.453, 6.246], [4.507, 6.543, 8.699], [7.152, 0.854, 8.946], [3.943, 8.838, 6.542], [2.843, 7.747, 10.537], [4.949, 4.838, 6.548], [9.881, 5.07, 9.917], [9.481, 3.463, 7.646], [6.614, 1.457, 5.75], [8.233, 0.871, 7.728], [0.058, 4.29, 5.36], [7.354, 10.054, 9.876], [1.355, 0.978, 11.347], [4.034, 7.912, 9.418], [1.112, 4.947, 7.728], [1.286, 8.006, 6.08], [9.759, 1.898, 10.208], [3.924, 1.544, 10.041], [4.82, 10.1, 6.115], [6.773, 6.34, 7.513], [8.431, 3.438, 12.007], [10.072, 7.719, 9.889], [9.26, 3.594, 6.029], [5.319, 1.043, 6.605], [2.89, 2.696, 9.457], [1.348, 4.808, 17.053], [4.243, 0.828, 11.49], [9.29, 6.03, 7.711], [9.034, 8.709, 6.002], [0.013, 8.662, 5.352], [8.076, 6.075, 6.629], [2.578, 8.879, 5.692], [1.52, 6.485, 5.603], [8.101, 0.973, 6.105], [7.182, 8.737, 12.095], [5.857, 3.946, 15.423], [2.755, 8.531, 12.011], [1.281, 8.735, 12.612], [3.565, 8.89, 8.121], [4.25, 2.17, 6.209], [5.798, 0.573, 11.783], [8.351, 0.714, 12.052], [6.925, 5.476, 24.942], [2.169, 6.985, 21.866], [4.213, 5.713, 25.041], [6.745, 3.801, 20.019], [3.312, 0.974, 21.38], [6.184, 0.021, 21.576], [2.756, 0.891, 17.958], [4.33, 1.811, 25.081], [8.237, 0.362, 25.083], [8.469, 1.331, 22.682], [7.537, 4.069, 21.901], [0.96, 8.686, 20.479], [2.5, 3.455, 19.066], [6.994, 7.404, 24.255], [1.431, 3.669, 23.472], [5.291, 7.426, 25.474], [0.011, 3.594, 25.061], [4.458, 9.353, 16.65], [5.104, 9.901, 19.244], [9.83, 1.573, 21.064], [0.409, 9.045, 18.539], [0.933, 0.517, 17.466], [0.418, 1.959, 22.89], [5.026, 4.191, 21.032], [9.587, 9.184, 24.876], [7.863, 5.8, 19.981], [9.615, 5.453, 21.01], [0.256, 5.611, 19.371], [6.804, 0.557, 19.726], [8.053, 8.162, 25.648], [8.34, 6.286, 23.11], [9.203, 5.213, 24.635], [5.72, 2.06, 23.648], [3.577, 2.752, 20.572], [2.744, 2.22, 23.999], [4.923, 5.5, 23.226], [9.472, 0.069, 16.373], [2.359, 5.126, 24.478], [3.008, 0.102, 25.24], [8.512, 9.117, 23.166], [6.415, 3.982, 23.493], [8.169, 9.526, 19.805], [3.254, 9.45, 22.959], [2.612, 4.053, 21.837], [10.286, 6.873, 25.121], [4.202, 9.04, 24.711], [4.473, 8.102, 18.321], [4.297, 9.626, 21.218], [4.66, 3.761, 25.556], [5.521, 0.121, 25.201], [8.048, 3.4, 24.54], [6.354, 7.465, 17.931], [0.593, 10.338, 21.493], [0.415, 3.622, 18.62], [7.186, 4.842, 15.86], [9.414, 1.905, 24.418], [8.989, 7.066, 17.265], [0.235, 0.456, 25.028], [5.381, 2.138, 19.509], [7.558, 5.715, 17.704], [6.857, 0.22, 23.575], [3.926, 6.056, 21.303], [5.224, 7.645, 21.129], [2.906, 7.454, 24.937], [1.716, 0.324, 23.508], [2.096, 5.108, 13.757], [1.323, 6.931, 23.729], [5.828, 8.875, 23.308], [10.282, 3.506, 20.742], [0.089, 5.232, 22.981], [0.865, 8.9, 23.844], [5.945, 4.622, 18.356], [0.678, 6.894, 17.353], [3.526, 4.975, 17.666], [10.345, 0.626, 14.226], [7.085, 0.491, 17.704], [4.784, 0.866, 17.369], [3.484, 7.687, 13.262], [7.992, 4.957, 13.378], [9.912, 7.498, 21.099], [2.913, 8.785, 19.952], [9.265, 2.365, 14.766], [7.697, 8.034, 21.254], [8.376, 2.154, 16.676], [3.848, 6.248, 19.362], [0.072, 1.467, 19.185], [6.074, 6.341, 12.36], [0.915, 7.721, 15.387], [8.808, 3.967, 18.062], [1.563, 0.064, 15.511], [0.621, 6.705, 13.494], [5.921, 4.011, 13.802], [0.655, 3.816, 15.061], [0.361, 2.414, 16.899], [5.941, 2.492, 16.139], [2.792, 8.737, 15.289], [8.422, 9.116, 17.641], [8.004, 2.096, 20.1], [3.037, 7.213, 17.114], [9.788, 5.324, 14.561], [4.471, 4.798, 15.678], [4.191, 5.485, 13.468]]}, "structure_after_r2SCAN": {"cell_angstrom": [10.5, 10.5, 31.0], "elements": "O O O Si O O Si Si O O O O O O Si O O Si Si O O O Si O O Si Si Si Si O O O Si Si O O O O O O O O O Si O Si O O O O O O Si Si Si O Si O Si O Si O O Si O Si Si O O O O O O O Hf Hf O O O Hf O O O Hf O Hf Hf O O O O Hf O Hf O O Hf O Hf O Hf O O Hf O Hf O O O O O O Hf O O O O Hf Hf Hf O O O O O Hf O Hf O O O Hf Hf Hf O O Hf O Hf O O O O O Tb Tb Tb O Tb O Tb O O O Tb Tb O O O O O O Tb O Tb O O Tb Tb O O O O Tb", "tags": "010101000100110001111001111100000010100001110011001100111000000011110011212111122111122221111111211112222122122221112211222111121211211221221121111111111111111111111111111111", "positions_angstrom": [[1.491, 1.993, 8.974], [2.366, 3.47, 10.877], [9.067, 2.102, 5.468], [6.544, 7.553, 11.118], [9.126, 8.83, 7.626], [3.453, 1.769, 12.569], [10.117, 4.784, 8.35], [3.852, 3.66, 6.637], [1.049, 8.034, 7.693], [5.407, 8.331, 10.218], [8.272, 7.332, 5.626], [5.706, 0.946, 8.195], [7.19, 2.139, 9.943], [0.345, 10.105, 9.258], [5.2, 6.271, 7.252], [8.322, 10.027, 5.431], [3.523, 3.583, 8.198], [0.532, 1.067, 9.892], [1.996, 2.365, 12.078], [1.076, 2.768, 13.306], [9.142, 6.427, 12.0], [2.605, 4.09, 5.725], [10.39, 8.672, 8.629], [3.514, 10.018, 11.212], [7.617, 6.913, 10.054], [8.412, 2.241, 11.02], [7.137, 10.307, 11.518], [9.148, 6.501, 10.41], [1.323, 4.971, 6.1], [8.034, 4.657, 5.822], [4.728, 7.453, 6.246], [4.507, 6.543, 8.699], [7.152, 0.854, 8.946], [3.943, 8.838, 6.542], [2.93, 7.679, 10.559], [4.949, 4.838, 6.548], [9.852, 5.082, 9.901], [9.481, 3.463, 7.646], [6.614, 1.457, 5.75], [8.233, 0.871, 7.728], [0.058, 4.29, 5.36], [7.404, 10.108, 9.916], [1.197, 1.097, 11.385], [4.061, 7.934, 9.39], [1.112, 4.947, 7.728], [1.286, 8.006, 6.08], [9.668, 1.874, 10.076], [4.02, 1.745, 10.02], [4.82, 10.1, 6.115], [6.773, 6.34, 7.513], [8.442, 3.558, 11.826], [10.109, 7.718, 9.897], [9.26, 3.594, 6.029], [5.319, 1.043, 6.605], [2.872, 2.754, 9.446], [1.085, 5.371, 16.767], [4.241, 0.926, 11.405], [9.29, 6.03, 7.711], [9.034, 8.709, 6.002], [0.013, 8.662, 5.352], [8.076, 6.075, 6.629], [2.578, 8.879, 5.692], [1.52, 6.485, 5.603], [8.101, 0.973, 6.105], [7.202, 8.794, 12.054], [5.566, 4.397, 15.173], [2.885, 8.693, 11.884], [1.467, 8.985, 12.557], [3.565, 8.89, 8.121], [4.25, 2.17, 6.209], [5.762, 0.61, 11.834], [8.315, 0.848, 12.067], [6.571, 6.134, 24.575], [1.786, 7.637, 21.488], [3.859, 6.371, 24.675], [6.39, 4.424, 19.7], [2.965, 1.604, 21.087], [5.814, 0.673, 21.228], [2.444, 1.524, 17.796], [3.975, 2.468, 24.714], [7.883, 1.019, 24.717], [8.105, 1.985, 22.318], [7.222, 4.709, 21.558], [0.635, 9.292, 20.163], [2.184, 4.074, 18.768], [6.64, 8.061, 23.889], [1.076, 4.327, 23.106], [4.937, 8.084, 25.108], [-0.344, 4.251, 24.694], [4.101, 9.904, 16.362], [4.785, 10.502, 18.916], [9.475, 2.193, 20.709], [0.077, 9.641, 18.22], [0.681, 1.075, 17.207], [0.065, 2.609, 22.526], [4.697, 4.794, 20.738], [9.233, 9.842, 24.51], [7.539, 6.39, 19.607], [9.286, 6.067, 20.654], [-0.041, 6.213, 19.054], [6.466, 1.184, 19.392], [7.699, 8.819, 25.282], [7.986, 6.944, 22.744], [8.849, 5.871, 24.269], [5.366, 2.718, 23.282], [3.259, 3.353, 20.244], [2.389, 2.878, 23.633], [4.569, 6.158, 22.86], [9.155, 0.705, 16.076], [2.005, 5.784, 24.112], [2.653, 0.76, 24.874], [8.158, 9.775, 22.8], [6.061, 4.64, 23.127], [7.889, 10.218, 19.531], [2.885, 10.068, 22.603], [2.277, 4.725, 21.481], [9.932, 7.531, 24.755], [3.848, 9.698, 24.344], [4.156, 8.687, 18.023], [3.954, 10.239, 20.884], [4.306, 4.418, 25.189], [5.167, 0.779, 24.835], [7.694, 4.058, 24.173], [6.052, 8.076, 17.664], [0.264, 10.97, 21.128], [0.119, 4.215, 18.309], [6.881, 5.324, 15.572], [9.06, 2.563, 24.052], [8.655, 7.665, 16.941], [-0.119, 1.113, 24.662], [5.031, 2.756, 19.192], [7.261, 6.313, 17.39], [6.503, 0.878, 23.209], [3.54, 6.656, 20.977], [4.853, 8.263, 20.796], [2.552, 8.111, 24.57], [1.362, 0.982, 23.141], [1.846, 5.73, 13.486], [0.968, 7.589, 23.363], [5.473, 9.532, 22.941], [9.961, 4.117, 20.415], [-0.265, 5.886, 22.617], [0.51, 9.558, 23.478], [5.619, 5.234, 18.024], [0.346, 7.445, 17.024], [3.251, 5.552, 17.352], [10.011, 1.203, 14.068], [6.758, 1.047, 17.397], [4.443, 1.413, 17.042], [3.751, 8.1, 13.144], [7.884, 5.006, 13.32], [9.563, 8.115, 20.734], [2.581, 9.405, 19.595], [8.931, 3.058, 14.49], [7.344, 8.661, 20.906], [8.077, 2.761, 16.473], [3.524, 6.847, 19.05], [-0.31, 2.077, 18.835], [6.022, 6.436, 12.126], [0.525, 8.355, 15.097], [8.551, 4.602, 17.738], [1.291, 0.576, 15.306], [0.265, 7.197, 13.27], [5.667, 4.264, 13.569], [0.525, 4.356, 14.829], [0.11, 2.962, 16.589], [5.675, 3.004, 15.964], [2.506, 9.202, 14.94], [8.142, 9.725, 17.366], [7.663, 2.741, 19.706], [2.727, 7.749, 16.786], [9.576, 5.83, 14.527], [4.17, 5.24, 15.342], [4.021, 5.852, 13.13]]}, "notes_on_the_results": {"known_limit": "Where our DFT code holds a lanthanide's 4f shell in the core, it uses pslibrary's PAW files with an added f projector. That projector was set by agreement with VASP, so a repeat in VASP isn't wholly independent. "}, "run_times": ["melt and quench of 2 cells with the learned potential PET-MAD, 64 runs (174 atoms): 2,714 to 5,619 s each on 4 vCPUs (AMD EPYC, Intel Xeon).", "r²SCAN relaxation in our DFT code, 128 runs (174 atoms): 144 to 793 s each on 16 vCPUs (AMD EPYC, Intel Xeon).", "HSE06 single point in our DFT code, 4 runs (174 atoms): 538 to 1,112 s each on 16 vCPUs (AMD EPYC, Intel Xeon)."]}